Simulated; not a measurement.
{"formula": "ZrRhAg2", "space_group": "I4/mmm", "property": "plasma frequency and Fermi velocity", "method": {"name": "r²SCAN", "program": "The DFT code and BoltzTraP2 26.3.1", "known_error": "In our tests on 28 metals, its plasma frequencies missed the measured ones by 13% in the median and were mostly too high, most of all in the magnets Fe and FeSn, at 1.7 and 2.6 times the measured."}, "notes": ["BoltzTraP2 interpolated the bands from 264 irreducible k-points. The sums over the Fermi surface are at 300 K, without spin–orbit coupling. The plasma frequency is Drude's, unscreened. All electrons are taken to have one mean free path λ, which isn't calculated. Correlations that make electrons heavier are left out."], "values": {"plasma_frequency_eV": 4.42, "rms_fermi_velocity_1e5_m_per_s": 7.06, "resistivity_times_mean_free_path_1e-16_ohm_m2": 18.9, "lowest_plasma_frequency_eV": 3.04, "highest_plasma_frequency_eV": 4.97, "resistivity_times_mean_free_path_along_best_axis_1e-16_ohm_m2": 14.8, "resistivity_times_mean_free_path_along_worst_axis_1e-16_ohm_m2": 42.3}, "structure": {"cell": {"a": 3.842, "c": 9.196}, "sites": [["Zr", "2a", 0, 0, 0], ["Rh", "2b", 0, 0, 0.5], ["Ag", "4d", 0, 0.5, 0.25]], "relaxed_in": "r²SCAN", "starting_structure": "a calculated one from the Alexandria database"}, "ground_state": {"method": "r²SCAN", "program": "dft", "energy_above_hull_meV_per_atom": 84, "magnetic_order": "none"}, "notes_on_the_results": {"notes": ["The plasma frequency is 4.97 eV in the ab plane and 3.04 along c, with a root mean square of 4.42. On their own k-mesh, these sums have 0.25 states per eV and atom at the Fermi level.", "The resistivity times λ is 14.8 × 10⁻¹⁶ Ω m² in the ab plane and 42.3 along c, with a harmonic mean of 18.9."]}, "run_times": {"this_property": ["r²SCAN single point with band energies, 3 runs (4 atoms, 600 k-points): from 7 s (bands at 108 k-points) to 8 s (bands at 320 k-points) on 4 vCPUs, summing to 23 s.", "BoltzTraP2, band interpolation and Boltzmann transport, 2 runs (4 atoms, 3 bands): 8 s (108 irreducible k-points) and 9 s (264 irreducible k-points) on 4 vCPUs (AMD EPYC).", "Together these used 2.7 vCPU-minutes."]}}